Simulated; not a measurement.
{"formula": "CuTe", "space_group": "P4/nmm", "property": "relaxed structure and formation energy", "method": {"name": "r²SCAN+rVV10", "program": "dft", "known_error": "On layered crystals in our tests, it missed measured formation enthalpies by 0.08 eV per atom and volumes by 1.9% on average. Its competing phases and elements may have used any of our builds. Put on one zero, their energies agreed within 0.13 meV per atom in nine of ten, but about one magnetic run in fifty ended in another state."}, "notes": ["The values with spin–orbit coupling rest on a further run, with no atom moved. All the others leave it out.", "The hull is built from a list of measured and predicted phases of these elements, in the same method. Most of those were relaxed by a learned potential and then loosely by DFT, which in a few left the potential's cell as it was.", "In our tests the cohesive energies of 22 transition metals missed by 0.4 eV per atom on average, and a compound carries its elements' errors in proportion.", "The states at the Fermi level are averaged over about 0.1 eV.", "The formation energy is relative to fcc Cu and trigonal Te."], "structure": {"origin_choice": 2, "cell": {"a": 3.812, "c": 6.241}, "sites": [["Cu", "2a", 0.75, 0.25, 0], ["Te", "2c", 0.25, 0.25, 0.2793]], "relaxed_in": "r²SCAN+rVV10", "before_relaxation": {"source": "a calculated one from the Alexandria database", "space_group": "P4/nmm", "origin_choice": 2, "cell": {"a": 3.871, "c": 6.31}, "sites": [["Cu", "2a", 0.75, 0.25, 0], ["Te", "2c", 0.25, 0.25, 0.2783]]}}, "values": {"formation_energy_eV_per_atom": -0.07, "energy_above_hull_meV_per_atom": 0, "cohesive_energy_eV_per_atom": 3.39, "band_gap_eV": 0.0, "states_at_fermi_level_per_eV_per_atom": 0.51, "unenhanced_sommerfeld_coefficient_mJ_per_K2_per_mol_of_atoms": 1.19, "density_g_per_cm3": 7.0, "volume_Å3_per_atom": 22.67, "magnetic_order": "none", "formation_energy_with_spin_orbit_eV_per_atom": -0.07, "band_gap_with_spin_orbit_eV": 0.0, "states_at_fermi_level_with_spin_orbit_per_eV_per_atom": 0.5, "dimensions_of_bonding": 2, "is_polar": false, "nearest_neighbours_Å": {"Cu–Te": 2.58}, "neighbours": {"Cu": "4 Te at 2.58 Å and 4 Cu at 2.70 Å [CuTe₄ tetrahedron, angles 95 to 117°]", "Te": "4 Cu at 2.58 Å"}, "lowest_mixture_of_other_formulas": [{"formula": "Cu5Te4", "space_group": "Pmm2", "share_of_atoms": 0.9, "formation_energy_eV_per_atom": -0.076, "structure_is_from": "our own calculations"}, {"formula": "Te", "share_of_atoms": 0.1}], "energy_above_that_mixture_meV_per_atom": -2}, "measured": ["Measured on CuTe (Pmmn): cohesive energy 578 kJ/mol (heats of formation).", "Measured on CuTe (Pmmn): density 7.1 g/cm³.", "Measured on CuTe (orthorhombic, Pmmn): density 7.09 g/cm³ (298 K).", "Measured on CuTe (Pmmn): formation enthalpy -23.6 kJ/mol (powder, 298 K, emf).", "Measured on CuTe (Pmmn): formation enthalpy -0.1223 eV/atom (powder, 298 K, emf).", "Measured on CuTe (Pmmn): volume 21.37 Å³/atom (diffraction)."], "notes_on_the_results": {"notes": ["DFT reaches this structure both by itself and after a learned potential has taken the relaxation's first steps. No distortion of lower symmetry was looked for, except any that an order of spins or orbitals brings, so the crystal may be unstable against one.", "Through its 4 Te, Cu shares edges with 4 Cu, and corners with 4 Cu (Cu–Te–Cu 95°).", "The strongest bonds, judged by their lengths, form layers, and the shortest contact between those is Te–Te at 3.85 Å.", "Another structure of this formula, a measured one (COD 1526237) in space group Pmmn, lies 1 meV per atom above the crystal, which counts as a tie, and has nearly the same volume.", "No lower state came from starting with parallel spins."]}, "run_times": {"relaxation_and_ground_state": ["The learned potential PET-MAD, first guess at the structure, which DFT may not use (4 atoms): 20 s on 4 vCPUs (Intel Xeon).", "r²SCAN+rVV10 single point, 5 runs (4 atoms): from 7 s (384 k-points, light settings) to 10 s (384 k-points, spin-polarised, light settings) on 4 vCPUs (Intel Xeon), summing to 43 s.", "r²SCAN+rVV10 relaxation, 4 runs (4 atoms): from 8 s (150 k-points, 4 steps) to 20 s (384 k-points, 9 steps) on 4 vCPUs (Intel Xeon), summing to 56 s.", "r²SCAN+rVV10 relaxation (4 atoms, 2,268 k-points, 6 steps): 18 s on 16 vCPUs (Intel Xeon).", "r²SCAN+rVV10 single point with band energies (4 atoms, 500 k-points, bands at 233 k-points): 14 s on 4 vCPUs (Intel Xeon).", "r²SCAN+rVV10 single point with density of states (4 atoms, 2,025 k-points): 19 s on 4 vCPUs (Intel Xeon).", "r²SCAN+rVV10+SOC single point with density of states (4 atoms, 2,025 k-points): 20 s on 16 vCPUs (Intel Xeon).", "Together these used 20 vCPU-minutes."]}}